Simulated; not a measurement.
{"formula": "Y5Bi4P", "space_group": "I4/m", "property": "relaxed structure and formation energy", "method": {"name": "r²SCAN+rVV10", "program": "our DFT code"}, "notes": ["A learned potential took the relaxation's first steps, and DFT finished it. No distortion of lower symmetry was looked for, except any that an order of spins or orbitals brings, so the crystal may be unstable against one.", "The values with spin–orbit coupling rest on a further run, with no atom moved. All the others leave it out. In our tests on six compounds, our DFT code and VASP differed by 0.01 eV per atom on average in the coupling's effect on the formation energy.", "The hull is built from a list of measured and predicted phases of these elements, in the same method. Most of those were relaxed by a learned potential and then loosely by DFT, which in a few left the potential's cell as it was.", "In our tests the cohesive energies of 22 transition metals missed by 0.4 eV per atom on average, and a compound carries its elements' errors in proportion.", "Without spin–orbit coupling, which lowers free atoms of Tl, Pb, Bi and Po, the cohesive energy is too high.", "The states at the Fermi level are averaged over about 0.1 eV.", "A label such as Y1 counts that element's sites, in the structure's order.", "Our list of phases has no other structure of this formula, so none was compared."], "structure": {"cell": {"a": 9.742, "c": 6.197}, "sites": [["Y", "2a", 0, 0, 0], ["Y", "8h", 0.2201, 0.4034, 0], ["Bi", "8h", 0.0933, 0.697, 0], ["P", "2b", 0, 0, 0.5]], "relaxed_in": "r²SCAN+rVV10", "before_relaxation": {"source": "a calculated one from the Alexandria database", "space_group": "I4/m", "cell": {"a": 9.806, "c": 6.236}, "sites": [["Y", "2a", 0, 0, 0], ["Y", "8h", 0.2231, 0.4029, 0], ["Bi", "8h", 0.0918, 0.6955, 0], ["P", "2b", 0, 0, 0.5]]}}, "values": {"formation_energy_eV_per_atom": -1.239, "energy_above_hull_meV_per_atom": 50, "cohesive_energy_eV_per_atom": 4.78, "band_gap_eV": 0.0, "states_at_fermi_level_per_eV_per_atom": 0.13, "unenhanced_sommerfeld_coefficient_mJ_per_K2_per_mol_of_atoms": 0.3, "density_g_per_cm3": 7.41, "volume_Å3_per_atom": 29.41, "magnetic_order": "none", "formation_energy_with_spin_orbit_eV_per_atom": -1.228, "band_gap_with_spin_orbit_eV": 0.0, "states_at_fermi_level_with_spin_orbit_per_eV_per_atom": 0.16, "dimensions_of_bonding": 3, "is_polar": false, "nearest_neighbours_Å": {"Y–P": 2.88, "Y–Bi": 3.09}, "neighbours": {"Y1": "4 Bi at 3.09 Å and 2 P at 3.10 Å", "Y2": "1 P at 2.88 Å and 5 Bi at 3.11 to 3.21 Å", "Bi": "6 Y at 3.09 to 3.21 Å [octahedron, angles 82 to 96°]", "P": "6 Y (4 at 2.88 and 2 at 3.10 Å) [PY₆ octahedron]"}, "lowest_mixture_of_other_formulas": [{"formula": "YBi", "space_group": "Fm-3m", "share_of_atoms": 0.8, "formation_energy_eV_per_atom": -1.141, "structure_is_from": "the Materials Project"}, {"formula": "YP", "space_group": "Fm-3m", "share_of_atoms": 0.2, "formation_energy_eV_per_atom": -1.885, "structure_is_from": "the Materials Project"}], "energy_above_that_mixture_meV_per_atom": 50}, "notes_on_the_results": {"notes": ["The formation energy is relative to hcp Y (ferromagnetic in r²SCAN+rVV10, unlike the real metal; the moments lower that metal by about 40 meV per Y atom), rhombohedral Bi and black P (measured enthalpies usually start from red P or else from white P, which lies higher).", "No lower state came from starting with parallel spins.", "Its electrons could fill whole bands, but these overlap the next by at least 0.89 eV."], "on_the_method": {"known_error": "On compounds with a large volume per atom in our tests, it missed measured formation enthalpies by 0.06 eV per atom and volumes by 1.7% on average. Its competing phases and elements may have used any of our builds. Put on one zero, their energies agreed within 0.13 meV per atom in nine of ten, but about one magnetic run in fifty ended in another state."}}, "run_times": {"relaxation_and_ground_state": ["The learned potential PET-MAD, first guess at the structure, which DFT may not use (10 atoms): 9 s on 4 vCPUs (Intel Xeon).", "Our DFT code, r²SCAN+rVV10 single point, 2 runs (10 atoms): 9 s (108 k-points, light settings) and 11 s (32 k-points, spin-polarised) on 4 vCPUs (AMD EPYC).", "Our DFT code, r²SCAN+rVV10 single point, 3 runs (10 atoms): from 6 s (108 k-points, spin-polarised, light settings) to 8 s (320 k-points) on 16 vCPUs (AMD EPYC), summing to 22 s.", "Our DFT code, r²SCAN+rVV10 relaxation (10 atoms, 160 k-points, 4 steps): 10 s on 16 vCPUs (AMD EPYC).", "Our DFT code, r²SCAN+rVV10 single point with band energies (10 atoms, 160 k-points, bands at 112 k-points): 12 s on 16 vCPUs (AMD EPYC).", "Our DFT code, r²SCAN+rVV10 single point with density of states (10 atoms, 81 k-points, 648-point k-mesh for the density of states): 9 s on 16 vCPUs (AMD EPYC).", "Our DFT code, r²SCAN+rVV10+SOC single point with density of states (10 atoms, 81 k-points, 648-point k-mesh for the density of states): 23 s on 16 vCPUs (AMD EPYC).", "Together these used 22 vCPU-minutes."]}}